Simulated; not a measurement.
{"material": "amorphous Sb₂₇Ge₂₁As₁₄S₃₈", "nominal_atomic_percent": {"As": 14.0, "Ge": 21.0, "S": 38.0, "Sb": 27.0}, "how_its_cells_were_made": "A learned potential (a NEP) cooled 6 melts of about 100 atoms (starting temperature 1200 K) at 0.7 K/ps, under 0.3 GPa, and another, PET-MAD, annealed them. VASP, in r²SCAN+rVV10 without spin, then relaxed each glass's atoms and volume at 0 K. The melts were cooled under a load, which was chosen to bring six trial glasses near their measured densities. So fast a quench leaves more disorder than a real glass has, and the composition may really crystallise or unmix.", "cell": "Number 6 of 6. One cell's values scatter about the glass's.", "atoms_in_the_cell": {"As": 14, "Ge": 22, "S": 39, "Sb": 28}, "structure": {"method": "A learned potential's quench, last relaxed in r²SCAN+rVV10 by our DFT code.", "cubic_cell_side_angstrom": 14.055, "positions_angstrom": {"As": [[8.05, 2.91, 2.48], [1.5, 13.59, 9.43], [3.79, 9.52, 8.24], [1.34, 2.24, 9.34], [8.06, 5.9, 11.13], [8.28, 0.52, 7.25], [4.66, 1.52, 6.66], [11.92, 3.01, 6.81], [12.56, 1.15, 8.25], [12.91, 9.63, 11.31], [1.82, 7.76, 13.52], [10.21, 0.99, 4.3], [3.41, 2.4, 10.64], [6.3, 1.34, 8.53]], "Ge": [[1.96, 7.14, 3.11], [2.69, 1.93, 1.98], [10.21, 0.67, 8.81], [5.74, 10.97, 3.5], [2.41, 3.75, 3.73], [12.38, 2.15, 4.55], [3.42, 10.26, 2.9], [8.47, 5.26, 3.72], [9.3, 7.83, 7.52], [7.38, 10.49, 13.83], [6.83, 8.03, 11.34], [9.86, 2.14, 0.98], [8.54, 10.1, 5.11], [0.74, 9.49, 0.78], [2.63, 3.46, 12.75], [12.77, 10.3, 13.65], [0.04, 7.55, 11.83], [7.67, 11.37, 2.06], [10.64, 11.15, 7.68], [10.74, 13.02, 0.69], [13.09, 12.99, 5.15], [9.1, 5.82, 0.22]], "S": [[11.12, 9.12, 0.56], [10.12, 5.83, 7.91], [10.53, 12.6, 9.57], [6.58, 9.16, 4.58], [9.9, 0.71, 13.18], [1.92, 5.27, 1.98], [7.68, 13.61, 1.83], [2.51, 10.55, 4.9], [10.01, 8.44, 5.52], [9.49, 11.06, 3.33], [9.92, 9.17, 9.24], [5.37, 11.52, 13.76], [3.62, 0.09, 2.96], [13.12, 6.11, 8.69], [1.08, 0.85, 0.83], [11.66, 0.97, 1.59], [0.11, 0.78, 4.65], [10.99, 13.46, 5.78], [1.83, 6.95, 5.35], [12.75, 12.5, 13.67], [9.9, 2.36, 10.27], [13.99, 11.87, 6.83], [5.69, 12.44, 5.17], [7.1, 7.5, 7.7], [12.56, 6.11, 12.64], [7.17, 2.87, 12.97], [10.68, 4.83, 4.36], [9.28, 6.86, 2.21], [13.43, 3.53, 3.13], [3.84, 8.1, 2.42], [13.14, 11.52, 3.5], [0.1, 8.35, 2.66], [4.06, 2.59, 0.27], [13.34, 1.22, 11.98], [2.12, 11.18, 1.32], [4.8, 3.93, 3.67], [8.38, 11.31, 6.94], [10.83, 4.13, 0.32], [6.93, 8.29, 13.63]], "Sb": [[7.81, 5.24, 8.59], [1.13, 10.82, 10.64], [5.46, 13.02, 9.54], [9.2, 2.76, 6.13], [4.19, 5.7, 12.87], [12.45, 2.86, 10.33], [6.01, 13.87, 14.04], [0.1, 9.96, 5.13], [7.93, 13.93, 11.83], [3.23, 9.6, 12.28], [10.57, 7.6, 12.72], [9.17, 11.37, 12.07], [5.73, 3.86, 5.93], [1.92, 3.29, 6.95], [6.01, 4.15, 11.22], [1.27, 6.4, 9.74], [7.68, 10.18, 9.92], [3.33, 12.47, 7.64], [4.28, 7.57, 10.58], [3.36, 13.9, 11.36], [0.09, 2.74, 13.74], [5.65, 0.67, 4.21], [4.09, 7.64, 6.19], [6.78, 4.42, 0.76], [1.23, 9.03, 8.44], [11.93, 5.37, 2.37], [13.62, 5.09, 6.52], [3.97, 5.18, 7.82]]}}, "density": {"method": "The volume that VASP's r²SCAN+rVV10 gave after the learned potential's quench.", "known_error": "It was about 4% under the measured density in 32 chalcogenide glasses and films.", "g_per_cm3": 4.37}, "thermal_conductivity": {"method": "Calculated by the harmonic theory of Allen and Feldman, in r²SCAN+rVV10 without spin, by our plane-wave PAW DFT code. That relaxed the cell's atoms again at its volume, to 0.003 eV/Å, and found its force constants by perturbation theory, at 300 eV and Γ. They were interpolated to 4×4×4 wavevectors. The long-ranged forces of the Born charges are left out in this cell, and the levels there are smeared by 0.05 eV. A mode's diffusivity sums its couplings to the others by the heat flux, and we gave that sum's delta function a Gaussian's standard deviation of 0.47 meV, which is four spacings of the lower half of the modes. The modes have Bose–Einstein statistics, and the structure is frozen at every temperature. Anharmonicity, the long free paths of sound waves, any electrons' heat and a film's interfaces are left out.", "known_error": "It usually reads low, and it failed its check on changes. For about 35 chalcogenide glasses and films at room temperature, it gave a median of about 0.75 of the measured value, and 0.6 to 1.15 for eight in ten. Most bulk selenides read about 0.7, as did Ge₂Sb₂Te₅, the best-measured film, while one laboratory's films and two Te-rich glasses mostly read high. It followed the changes among bulk Ge–Ga–Se glasses, but among like tellurides it did worse than assuming none. Other temperatures are unchecked, and many such glasses soften or crystallise below 600 K.", "at_300_k_w_per_m_k": 0.167, "along_x_y_and_z_at_300_k_w_per_m_k": [0.154, 0.179, 0.167], "by_temperature_w_per_m_k": {"100 K": 0.148, "150 K": 0.158, "200 K": 0.163, "250 K": 0.165, "300 K": 0.167, "400 K": 0.168, "500 K": 0.169, "600 K": 0.169}, "notes_on_the_results": {"cautions": ["Its response to a field was very uneven, or off by over 10% by the program's estimate, so it was run again without the field."]}}, "run_times": ["r²SCAN+rVV10 relaxation, perturbation theory with a field and Allen–Feldman sums in our DFT code (103 atoms): 688 s on 16 vCPUs (AMD EPYC).", "r²SCAN+rVV10 relaxation, perturbation theory and Allen–Feldman sums in our DFT code (103 atoms): 673 s on 16 vCPUs (AMD EPYC)."]}